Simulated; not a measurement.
{"formula": "HfRuPtAl", "space_group": "I-4m2", "property": "orbital make-up of the electronic states", "method": {"name": "r²SCAN, with Löwdin's projections of the states", "program": "our DFT code", "known_error": "In our tests on 61 crystals, our DFT code and VASP agreed within 0.05 eV on a centre and 1 point on a share nine times in ten, but another choice of orbitals often changes a share by 10 to 60% of itself, and typically moves a centre by 0.1 eV, or by 0.3 for an early metal's d and 0.7 for a metal's p."}, "notes": ["Our DFT code projects the states on free atoms' orbitals, made orthogonal by Löwdin's method, and our own script averages over energy, so counts and shares are approximate.", "A shell's centre is the mean energy of the middle 80% of its filled states, over all its element's atoms, and its marks are the means around their 10% and 90% points. Its count includes its share of the bonds, so a formally empty shell has one too.", "Energies are from the Fermi level, and states are counted down to −12 eV, or −17 for Hf 5d and Al 3p. A shell may have gaps between its marks, so its centre is a mean and needn't be a level. Weight in a distant band can pull a mark far out, and the centre too.", "Densities of states are of both spins, and are converged to about 5%, except beside narrow peaks and in dips. Those at the Fermi level are averaged over about 0.1 eV, so beside a steep edge they take in its tail.", "The rest of the states lies in shells that aren't named, such as most elements' outer s, or in no orbital, as between the atoms. Most metals' empty p shells aren't projected on, so their neighbours' counts and shares take in part of that weight.", "These states are calculated without spin–orbit coupling, which would split Hf 5d and Pt 5d."], "values": {"filled_shells": {"Hf 5d": {"electrons_per_atom": 2.9, "centre_eV": -3.56, "lower_mark_eV": -6.5, "upper_mark_eV": -1.0}, "Ru 4d": {"electrons_per_atom": 7.5, "centre_eV": -2.45, "lower_mark_eV": -5.1, "upper_mark_eV": -1.2}, "Pt 5d": {"electrons_per_atom": 8.8, "centre_eV": -4.6, "lower_mark_eV": -5.9, "upper_mark_eV": -2.3}, "Al 3p": {"electrons_per_atom": 2.2, "centre_eV": -4.02, "lower_mark_eV": -6.8, "upper_mark_eV": -1.1}}, "states_at_the_fermi_level_per_eV_per_atom": 0.2, "mean_states_per_eV_per_atom_in_ranges_from_the_fermi_level": {"−1.5 to 0 eV": 0.47, "−0.3 to 0 eV": 0.22, "0 to 0.3 eV": 0.23, "0 to 1.5 eV": 0.52}, "shares_at_the_fermi_level_percent": {"Ru 4d": 31, "Hf 5d": 26, "Al 3p": 17, "Pt 5d": 14, "the rest": 12}, "states_at_the_fermi_level_per_eV_per_atom_of_its_element": {"Hf 5d": 0.21, "Ru 4d": 0.25, "Pt 5d": 0.11, "Al 3p": 0.14}}, "structure": {"cell": {"a": 4.251, "c": 6.939}, "sites": [["Hf", "2a", 0, 0, 0], ["Ru", "2c", 0, 0.5, 0.25], ["Pt", "2d", 0, 0.5, 0.75], ["Al", "2b", 0, 0, 0.5]], "relaxed_in": "r²SCAN", "starting_structure": "a calculated one from the Alexandria database"}, "ground_state": {"method": "r²SCAN", "program": "our DFT code", "energy_above_hull_meV_per_atom": 66, "magnetic_order": "none"}, "notes_on_the_results": {"notes": ["Within 1.5 eV of the Fermi level the density of states, per eV and atom and averaged over about 0.1 eV, is highest (1.14) at +1.10 eV. It stays above half of that from +0.93 to +1.38 eV. Within 1.5 eV of the Fermi level it is lowest (0.20) at the Fermi level.", "The remaining notes are on the crystal's structure and ground state.", "The crystal's relaxation began in space group F-43m with 4 atoms in the primitive cell, and didn't keep that symmetry."]}, "run_times": {"this_property": ["Our DFT code, r²SCAN single point with density of states (16 atoms, 180 k-points, 1,210-point k-mesh for the density of states): 82 s on 16 vCPUs (Intel Xeon)."]}}